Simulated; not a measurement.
{"material": "amorphous SiO₂/largely crystalline HfO₂ with an oxide layer of Tb, at 10.9×10¹⁴ cations/cm²", "family": "thinner and thicker dipole layers between amorphous silica and largely crystalline hafnia", "design": {"dopant": "Tb", "codopant": null, "share": 50, "cations": 12}, "added_cations_1e14_per_cm2": {"Tb": 10.88}, "method": "Learned potentials made this structure. NEP89 quenched the two films, and PET-MAD relaxed them, and then, with every mass set to 25 u, melted the middle of the stack at 5000 K, held it at 3200 K for 4.5 ps, cooled it to 1400 K in 9 ps and then to 100 K, and relaxed it. r²SCAN in our DFT code at 500 eV (PAW, Γ point, dipole correction) then relaxed it for up to 12 steps, towards 0.12 eV/Å. Atoms tagged 0 stayed where the potentials put them, and those tagged 2 moved as one body. The undoped stacks' and crystalline oxides' values were calculated beforehand in our DFT code, with the same PAW files. A threshold shift is the vacuum step of a blank, which is the same stack with a layer of HfO₂, less this stack's. The learned potential is poor for open 4f shells, so it melted Y in place of Tb, and only the DFT relaxation tells the two apart. There Tb is trivalent, with its 4f electrons held in the core, so their levels are left out of the gap. The blank's layer has as many cations as this one. What HSE06 adds to the blank is taken from a blank with eight. No cell was tested for whether bonds still join the silica to the hafnia.", "check_against_measurements": "At this dose the method failed its check. With La, Al and Y, mean shifts from the blank were 0.37 V off, where predicting no shift gives 0.29, though the three came out in the measured order. From the stack with no layer, which wasn't the check's zero, they were 0.20 V off. The measured values were interpolated or scaled from other doses, and the other elements and quantities are unchecked at this one. No measured shift was compared for Tb.", "limits": "There is no silicon channel, gate metal or fixed charge, and the layer was put at the interface by hand. The potentials have no explicit long-range electrostatics. PET-MAD's energies favour large dipoles more than r²SCAN's do, so it probably exaggerates differences between layers. The slab's free faces can set its gap. The melt's height is fixed by an assumed volume for each oxide, which the added thickness mostly repeats.", "note": "This is one small glass. Its step scatters from glass to glass by 0.6 to 1.2 V, depending on the layer, so only the mean of many is a prediction. A state's shares are as our DFT code divides it among the atoms, and another division would give other shares.", "caution": "Some of these results are doubtful; see the notes after them.", "zero_of_the_shifts": "The blank only adds HfO₂ to HfO₂, which should shift nothing, yet its vacuum step lies 0.41 ± 0.05 V from that of the stack with no layer, for an unknown cause. So the zero of these shifts is unsure by about that much, and those from the blank were mostly more negative than the measured ones.", "threshold_shift_of_all_cells_V": {"mean": -0.633, "standard_error": 0.089, "cells": 128, "mean_from_the_stack_with_no_layer": -0.223}, "r2SCAN": {"vacuum_step_hafnia_less_silica_eV": -0.341, "slab_gap_eV": 3.488, "highest_filled_state_shares": {"Si": 0.0, "O": 0.95, "Hf": 0.03, "Tb": 0.02}, "lowest_empty_state_shares": {"Si": 0.39, "O": 0.58, "Hf": 0.0, "Tb": 0.03}, "threshold_shift_V": -0.974, "largest_force_left_eV_per_angstrom": 0.463, "dopants": {"Tb": {"effective_coordination_number": 5.26, "oxygen_bond_angstrom": 2.283, "share_of_its_oxygens_on_Si": 0.5, "share_of_its_oxygens_on_Hf": 0.5}}, "Si_O_Si_bridges": 37, "oxygens_on_one_Si": 21, "O_O_bonds": 0}, "structure_from_the_learned_potentials": {"cell_angstrom": [10.5, 10.5, 31.0], "elements": "Si Si Si Si O Si O O O O O O O O Si O Si O O O O Si Si O Si O Si Si O Si O Si O O Si O O Si Si O Si O O O Si O Si O O O O O O O O Si O O O Si O O O O O O Si O O O Si O O O O Hf Hf Hf O O Hf O Hf O Hf O O Hf O O Hf Hf O O Hf Hf O O Hf Hf O O O O Hf O O Hf O Hf O O Hf O O O O O O O Hf O O O O Hf Hf O O O O O Hf Hf O O O O O O O O Hf Hf Tb O O Tb Tb O Tb O Tb Tb O Tb O Tb O O Tb O O O O Tb O O O O O Tb Tb O", "tags": "101101010100101010011001100100000010100100011100110111110010110101011110122222222111122111122121111111221112212121212212111211212211122212122222111111111111111111111111111111", "positions_angstrom": [[7.995, 8.01, 15.909], [0.029, 0.477, 6.449], [3.635, 1.922, 11.934], [1.514, 0.936, 10.105], [0.359, 4.674, 5.81], [10.225, 3.416, 10.887], [9.82, 3.483, 7.832], [9.893, 3.748, 12.415], [0.684, 6.24, 8.019], [7.595, 8.762, 14.564], [0.181, 1.954, 5.797], [3.672, 9.9, 8.101], [6.784, 8.091, 17.02], [10.15, 7.222, 5.82], [4.895, 3.661, 9.738], [7.643, 7.976, 5.898], [10.388, 5.967, 9.411], [6.54, 6.491, 7.696], [8.519, 3.264, 5.529], [5.131, 6.529, 14.86], [3.894, 5.96, 17.298], [5.299, 6.483, 8.708], [2.772, 0.63, 7.499], [2.603, 2.103, 13.225], [6.801, 8.354, 13.201], [7.267, 3.893, 7.751], [9.726, 9.904, 8.97], [2.916, 2.792, 14.724], [4.418, 3.445, 8.2], [9.18, 8.419, 6.325], [9.658, 9.838, 5.649], [4.358, 3.107, 6.63], [4.987, 6.878, 5.618], [2.139, 1.494, 8.728], [4.172, 7.695, 14.195], [1.559, 10.446, 6.657], [2.752, 8.44, 10.402], [0.732, 6.16, 6.389], [6.57, 6.749, 6.108], [5.144, 8.02, 9.277], [3.713, 6.039, 6.28], [9.44, 8.628, 7.944], [3.912, 6.239, 7.884], [3.793, 3.347, 10.976], [3.749, 8.812, 9.303], [1.305, 6.244, 17.19], [8.556, 4.02, 8.706], [9.779, 0.637, 7.893], [5.088, 1.555, 12.43], [10.498, 7.122, 10.476], [2.232, 6.563, 5.888], [0.562, 2.032, 10.805], [5.266, 5.324, 9.88], [10.184, 9.268, 12.381], [8.744, 3.21, 10.132], [8.887, 10.032, 11.849], [7.074, 5.351, 5.458], [8.817, 5.601, 9.029], [0.507, 4.599, 10.113], [9.993, 3.36, 6.22], [3.245, 6.795, 13.152], [2.826, 0.766, 11.063], [3.708, 4.437, 5.932], [0.714, 10.067, 9.714], [3.584, 1.677, 6.541], [3.776, 4.144, 14.382], [7.146, 3.866, 6.126], [6.153, 2.766, 10.004], [3.086, 8.361, 15.168], [8.711, 10.09, 10.181], [2.667, 6.654, 18.075], [5.812, 2.971, 5.896], [3.266, 3.287, 18.667], [0.738, 6.729, 25.489], [7.741, 6.729, 25.482], [4.241, 0.11, 24.012], [5.99, 2.774, 25.112], [7.74, 0.112, 24.013], [5.99, 4.245, 23.719], [9.493, 6.774, 23.526], [9.49, 2.774, 25.119], [3.903, 5.429, 21.839], [4.244, 4.376, 20.06], [2.64, 5.944, 19.585], [9.556, 6.703, 21.4], [5.992, 6.773, 23.526], [9.491, 4.245, 23.728], [7.69, 4.485, 19.996], [8.858, 3.538, 14.979], [4.301, 0.292, 21.883], [6.728, 9.792, 18.302], [7.741, 5.36, 24.009], [7.736, 3.922, 25.539], [0.767, 5.673, 21.92], [0.741, 5.362, 24.015], [8.042, 2.966, 16.686], [0.638, 0.353, 21.942], [8.647, 9.59, 18.933], [9.633, 0.234, 17.203], [2.451, 6.808, 21.45], [4.11, 7.968, 21.368], [4.209, 2.805, 21.36], [2.487, 1.525, 23.53], [2.489, 9.498, 23.728], [9.419, 9.77, 20.847], [2.8, 8.26, 18.315], [4.728, 10.274, 17.622], [0.738, 0.112, 24.015], [5.992, 1.522, 23.529], [6.18, 7.274, 21.256], [2.487, 6.776, 23.531], [8.928, 6.311, 19.559], [4.24, 5.361, 24.01], [9.791, 2.325, 17.467], [4.242, 6.727, 25.485], [9.704, 0.579, 15.312], [9.489, 9.496, 23.723], [4.241, 3.92, 25.538], [8.093, 8.199, 21.45], [5.991, 9.494, 23.722], [6.008, 1.735, 21.314], [9.874, 1.056, 19.861], [7.98, 0.405, 21.817], [0.74, 1.48, 25.49], [7.63, 2.953, 21.465], [9.644, 2.262, 21.401], [2.49, 2.774, 25.115], [7.694, 5.639, 21.807], [7.739, 9.171, 25.54], [0.737, 9.172, 25.54], [0.361, 8.182, 20.97], [1.064, 0.294, 17.52], [2.512, 1.499, 21.488], [2.489, 8.024, 25.116], [4.241, 9.169, 25.539], [0.74, 3.922, 25.542], [5.862, 5.805, 19.872], [7.74, 1.479, 25.489], [5.868, 0.676, 19.646], [4.24, 1.478, 25.484], [2.49, 4.247, 23.726], [9.49, 1.525, 23.532], [5.991, 8.023, 25.112], [9.489, 8.023, 25.112], [4.058, 9.616, 19.891], [6.03, 8.546, 19.717], [1.439, 3.433, 15.091], [5.961, 5.755, 16.821], [5.187, 5.23, 12.979], [6.048, 3.525, 16.527], [2.019, 5.654, 14.964], [2.605, 0.747, 19.669], [1.148, 7.745, 12.101], [7.058, 2.248, 11.841], [8.184, 6.379, 15.691], [8.735, 5.332, 13.61], [6.935, 4.1, 12.893], [4.896, 2.085, 17.725], [7.406, 9.377, 12.122], [0.387, 6.296, 13.721], [9.612, 6.333, 17.589], [7.44, 0.991, 17.22], [5.195, 8.677, 13.39], [8.008, 4.664, 17.826], [9.535, 3.755, 20.04], [1.09, 2.289, 18.775], [1.163, 2.838, 21.019], [9.365, 8.482, 16.634], [5.963, 3.298, 19.514], [8.853, 1.058, 12.424], [3.412, 1.719, 15.844], [2.845, 9.924, 16.672], [10.28, 2.103, 14.016], [7.023, 6.785, 12.857]]}, "structure_after_r2SCAN": {"cell_angstrom": [10.5, 10.5, 31.0], "elements": "Si Si Si Si O Si O O O O O O O O Si O Si O O O O Si Si O Si O Si Si O Si O Si O O Si O O Si Si O Si O O O Si O Si O O O O O O O O Si O O O Si O O O O O O Si O O O Si O O O O Hf Hf Hf O O Hf O Hf O Hf O O Hf O O Hf Hf O O Hf Hf O O Hf Hf O O O O Hf O O Hf O Hf O O Hf O O O O O O O Hf O O O O Hf Hf O O O O O Hf Hf O O O O O O O O Hf Hf Tb O O Tb Tb O Tb O Tb Tb O Tb O Tb O O Tb O O O O Tb O O O O O Tb Tb O", "tags": "101101010100101010011001100100000010100100011100110111110010110101011110122222222111122111122121111111221112212121212212111211212211122212122222111111111111111111111111111111", "positions_angstrom": [[7.696, 8.395, 15.578], [0.029, 0.477, 6.449], [3.525, 2.024, 11.918], [1.482, 0.972, 10.106], [0.359, 4.674, 5.81], [10.185, 3.458, 10.869], [9.82, 3.483, 7.832], [9.837, 3.889, 12.36], [0.684, 6.24, 8.019], [7.143, 9.135, 14.287], [0.181, 1.954, 5.797], [3.672, 9.9, 8.101], [6.533, 8.399, 16.741], [10.15, 7.222, 5.82], [4.884, 3.652, 9.733], [7.643, 7.976, 5.898], [10.374, 5.993, 9.402], [6.54, 6.491, 7.696], [8.519, 3.264, 5.529], [4.95, 6.884, 14.532], [3.521, 6.395, 16.779], [5.299, 6.483, 8.708], [2.772, 0.63, 7.499], [2.411, 2.317, 13.1], [6.507, 8.684, 12.863], [7.267, 3.893, 7.751], [9.726, 9.904, 8.97], [2.796, 3.06, 14.541], [4.418, 3.445, 8.2], [9.18, 8.419, 6.325], [9.658, 9.838, 5.649], [4.358, 3.107, 6.63], [4.987, 6.878, 5.618], [2.139, 1.494, 8.728], [3.934, 7.976, 13.839], [1.559, 10.446, 6.657], [2.702, 8.437, 10.34], [0.732, 6.16, 6.389], [6.57, 6.749, 6.108], [5.136, 8.01, 9.293], [3.713, 6.039, 6.28], [9.44, 8.628, 7.944], [3.912, 6.239, 7.884], [3.728, 3.392, 10.909], [3.753, 8.822, 9.305], [0.997, 6.579, 16.9], [8.556, 4.02, 8.706], [9.779, 0.637, 7.893], [4.936, 1.678, 12.523], [10.393, 7.2, 10.411], [2.232, 6.563, 5.888], [0.534, 2.089, 10.748], [5.266, 5.322, 9.882], [9.834, 9.276, 12.408], [8.712, 3.226, 10.119], [8.728, 10.225, 11.776], [7.074, 5.351, 5.458], [8.817, 5.601, 9.029], [0.489, 4.64, 10.105], [9.993, 3.36, 6.22], [3.016, 6.964, 12.919], [2.771, 0.806, 11.087], [3.708, 4.437, 5.932], [0.688, 10.08, 9.762], [3.584, 1.677, 6.541], [3.641, 4.39, 14.127], [7.146, 3.866, 6.126], [6.102, 2.715, 10.031], [2.864, 8.768, 14.735], [8.672, 10.145, 10.112], [2.368, 7.036, 17.709], [5.812, 2.971, 5.896], [3.069, 3.734, 18.23], [0.454, 7.156, 25.071], [7.457, 7.155, 25.064], [3.957, 0.536, 23.593], [5.706, 3.201, 24.694], [7.456, 0.538, 23.595], [5.706, 4.672, 23.301], [9.208, 7.2, 23.108], [9.205, 3.2, 24.7], [3.668, 5.84, 21.442], [3.986, 4.76, 19.681], [2.43, 6.32, 19.196], [9.276, 7.081, 20.989], [5.707, 7.199, 23.108], [9.207, 4.672, 23.31], [7.427, 4.861, 19.592], [8.758, 4.064, 14.763], [3.963, 0.69, 21.485], [6.422, 10.108, 17.98], [7.457, 5.786, 23.591], [7.452, 4.348, 25.121], [0.494, 6.07, 21.504], [0.456, 5.788, 23.596], [7.772, 3.279, 16.31], [0.337, 0.777, 21.499], [8.366, 9.931, 18.582], [9.271, 0.721, 17.083], [2.172, 7.196, 21.055], [3.821, 8.351, 21.007], [3.9, 3.189, 20.961], [2.203, 1.952, 23.111], [2.205, 9.924, 23.31], [9.142, 10.128, 20.477], [2.466, 8.64, 17.957], [4.492, 10.542, 17.285], [0.454, 0.538, 23.597], [5.708, 1.949, 23.111], [5.887, 7.612, 20.876], [2.202, 7.203, 23.113], [8.622, 6.708, 19.159], [3.956, 5.787, 23.592], [9.528, 2.827, 17.19], [3.958, 7.153, 25.066], [8.69, 1.322, 15.255], [9.205, 9.923, 23.305], [3.957, 4.346, 25.119], [7.825, 8.581, 21.07], [5.707, 9.921, 23.304], [5.727, 2.15, 20.921], [9.621, 1.401, 19.341], [7.728, 0.811, 21.385], [0.456, 1.906, 25.072], [7.385, 3.327, 21.053], [9.378, 2.621, 20.93], [2.206, 3.2, 24.697], [7.393, 6.031, 21.393], [7.455, 9.597, 25.121], [0.453, 9.598, 25.122], [0.093, 8.565, 20.572], [0.722, 0.789, 16.826], [2.22, 1.881, 21.056], [2.205, 8.451, 24.698], [3.957, 9.595, 25.12], [0.456, 4.349, 25.124], [5.572, 6.188, 19.397], [7.456, 1.906, 25.07], [5.525, 1.005, 19.338], [3.955, 1.904, 25.066], [2.206, 4.673, 23.308], [9.205, 1.952, 23.114], [5.706, 8.449, 24.694], [9.205, 8.45, 24.694], [3.76, 9.988, 19.535], [5.75, 8.916, 19.402], [1.354, 3.688, 15.036], [5.702, 6.09, 16.533], [5.044, 5.502, 12.676], [5.799, 3.867, 16.146], [1.931, 5.898, 14.816], [2.314, 1.158, 19.192], [1.004, 7.948, 12.031], [6.933, 2.34, 11.959], [7.907, 6.778, 15.309], [8.606, 5.706, 13.31], [6.797, 4.351, 12.694], [4.741, 2.38, 17.425], [7.113, 9.856, 11.922], [0.246, 6.513, 13.576], [9.304, 6.664, 17.174], [7.05, 1.465, 17.188], [4.885, 8.913, 12.909], [7.687, 5.028, 17.463], [9.28, 4.172, 19.662], [0.938, 2.775, 18.291], [0.909, 3.235, 20.536], [9.062, 8.927, 16.254], [5.698, 3.65, 19.196], [8.872, 1.251, 12.318], [3.31, 1.97, 15.618], [2.594, 10.271, 16.31], [10.1, 2.459, 14.083], [6.834, 7.141, 12.482]]}, "notes_on_the_results": {"known_limit": "Where our DFT code holds a lanthanide's 4f shell in the core, it uses pslibrary's PAW files with an added f projector. That projector was set by agreement with VASP, so a repeat in VASP isn't wholly independent. "}, "run_times": ["melt and quench of 2 cells with the learned potential PET-MAD, 64 runs (174 atoms): 2,714 to 5,619 s each on 4 vCPUs (AMD EPYC, Intel Xeon).", "r²SCAN relaxation in our DFT code, 128 runs (174 atoms): 144 to 793 s each on 16 vCPUs (AMD EPYC, Intel Xeon).", "HSE06 single point in our DFT code, 4 runs (174 atoms): 538 to 1,112 s each on 16 vCPUs (AMD EPYC, Intel Xeon)."]}